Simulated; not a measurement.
{"material": "amorphous Hf₀.₇Ca₀.₃O₁.₇ on GaN", "family": "amorphous insulators on GaN and silicon carbide", "design": {"channel": "GaN", "host": "Hf", "guest": "Ca", "share": 0.3, "nitrogen": 0}, "what": "one periodic stack of amorphous Hf₀.₇Ca₀.₃O₁.₇ and GaN(0001), with two interfaces", "formula": "Ca12Ga120Hf28H18N120O77", "method": "Quenched from the melt with the learned potential PET-MAD, and partly relaxed in r²SCAN with the channel's inner planes held. The barriers use this stack's line-up, HSE06 edges for the channel, and dielectric-dependent PBE0 edges for the vibrating glass. The channel is two mirrored halves, whose backs are capped with hydrogen and face each other across a gap.", "check_against_measurements": {"summary": "Barriers for holes were compared with 18 photoemission values from three groups, mostly of simple oxides on GaN. A change of insulator within one group's values was 0.63 eV off, against 1.03 eV for predicting no change, but among the metal oxides alone it was hardly better than predicting no change. Barriers for electrons failed the same check (1.6 eV off, no better than no change), and oxynitrides, the interface's own dipole and the other properties are unchecked.", "properties": {"barrier for holes": {"bar": "missed, with an error in a change of 0.63 eV, where 0.5 was allowed and predicting no change gives 1.03", "least_change_taken_as_resolved": "0.65 eV"}}, "failed": {"barrier for electrons": "an error in a change of 1.63 eV, against a bar of 0.50 and 1.60 for predicting no change"}}, "known_limit": "Against 12 measured cases on GaN and SiC, ten of this method's conduction edges were within about 0.8 eV, as often high as low. MgO's was about 3 eV too low, and that of an oxide of Al and Ti 1.5 eV too high. So a change in the barrier for electrons between insulators was no better than predicting none.", "caveats": ["By our own rule, a cell is partly crystallised if its cations' strongest Bragg peak is over half a perfect crystal's. Glassy ones have 0.15 to 0.4 of it, and some lie between.", "The hybrid's gaps of these glasses can miss those of real films by about 2 eV either way. Silica's is 9.9 eV against a measured 8.9 (Afanas'ev and Stesmans, 2000), and MgO's barriers on GaN are 2.3 eV for holes and 0.1 for electrons, against a measured 1.2 and 2.8 (Supardan and colleagues, 2019)."], "against_photoemission": "This very pair wasn't compared. In the check's HfO₂ on GaN, the barrier for holes is 0.31 eV above the median of 2 series of measurements (whose values span 1.3 eV). This design may miss by another amount.", "quench_ps": 13.8, "partly_crystallised": false, "strongest_bragg_peak_of_the_cations": 0.392, "barriers_ev": {"electrons": 1.968, "holes": 1.193}, "r2scan_gap_at_one_k_point_ev": 2.337, "largest_force_left_ev_angstrom": 0.077, "structure_from_learned_potential": {"lattice_angstrom": [[9.567, 5.524, 0.0], [-9.567, 5.524, 0.0], [0.0, 0.0, 46.405]], "sites_fractional": [["Ga", 0.0047, 0.5035, 0.5959], ["Ga", 0.1651, 0.8462, 0.6041], ["Ga", 0.9983, 0.0125, 0.6066], ["Ga", 0.171, 0.3395, 0.6071], ["Ga", 0.3381, 0.6698, 0.606], ["Ga", 0.3376, 0.1772, 0.6056], ["Ga", 0.5062, 0.5044, 0.6078], ["Ga", 0.6704, 0.8356, 0.6059], ["Ga", 0.4919, 0.9958, 0.6046], ["Ga", 0.6629, 0.3306, 0.6053], ["Ga", 0.8362, 0.6696, 0.6036], ["Ga", 0.8345, 0.1742, 0.6035], ["N", 0.1703, 0.6756, 0.5915], ["N", 0.3331, 0.0079, 0.5902], ["N", 0.1687, 0.1736, 0.5914], ["N", 0.3385, 0.5038, 0.5926], ["N", 0.5022, 0.8337, 0.5911], ["N", 0.5049, 0.3411, 0.5908], ["N", 0.668, 0.6673, 0.5909], ["N", 0.8319, 0.0059, 0.5909], ["N", 0.6619, 0.165, 0.5912], ["N", 0.8333, 0.4976, 0.5907], ["N", 0.9977, 0.8424, 0.5913], ["N", 0.0056, 0.3374, 0.5894], ["Ga", 0.1701, 0.6703, 0.548], ["Ga", 0.3341, 0.0022, 0.5486], ["Ga", 0.167, 0.1673, 0.5495], ["Ga", 0.3345, 0.5, 0.5499], ["Ga", 0.5011, 0.8335, 0.5491], ["Ga", 0.5001, 0.3346, 0.5491], ["Ga", 0.6654, 0.6661, 0.5491], ["Ga", 0.8331, 0.9998, 0.549], ["Ga", 0.6656, 0.1661, 0.549], ["Ga", 0.8309, 0.4992, 0.5478], ["Ga", 0.9996, 0.8354, 0.549], ["Ga", 0.0012, 0.3315, 0.5475], ["N", 0.0, 0.5, 0.5349], ["N", 0.1667, 0.8333, 0.5349], ["N", 0.0, 0.0, 0.5349], ["N", 0.1667, 0.3333, 0.5349], ["N", 0.3333, 0.6667, 0.5349], ["N", 0.3333, 0.1667, 0.5349], ["N", 0.5, 0.5, 0.5349], ["N", 0.6667, 0.8333, 0.5349], ["N", 0.5, 0.0, 0.5349], ["N", 0.6667, 0.3333, 0.5349], ["N", 0.8333, 0.6667, 0.5349], ["N", 0.8333, 0.1667, 0.5349], ["Ga", 0.0, 0.5, 0.4927], ["Ga", 0.1667, 0.8333, 0.4927], ["Ga", 0.0, 0.0, 0.4927], ["Ga", 0.1667, 0.3333, 0.4927], ["Ga", 0.3333, 0.6667, 0.4927], ["Ga", 0.3333, 0.1667, 0.4927], ["Ga", 0.5, 0.5, 0.4927], ["Ga", 0.6667, 0.8333, 0.4927], ["Ga", 0.5, 0.0, 0.4927], ["Ga", 0.6667, 0.3333, 0.4927], ["Ga", 0.8333, 0.6667, 0.4927], ["Ga", 0.8333, 0.1667, 0.4927], ["N", 0.1667, 0.6667, 0.4789], ["N", 0.3333, 1.0, 0.4789], ["N", 0.1667, 0.1667, 0.4789], ["N", 0.3333, 0.5, 0.4789], ["N", 0.5, 0.8333, 0.4789], ["N", 0.5, 0.3333, 0.4789], ["N", 0.6667, 0.6667, 0.4789], ["N", 0.8333, 1.0, 0.4789], ["N", 0.6667, 0.1667, 0.4789], ["N", 0.8333, 0.5, 0.4789], ["N", 0.0, 0.8333, 0.4789], ["N", 1.0, 0.3333, 0.4789], ["Ga", 0.1667, 0.6667, 0.4367], ["Ga", 0.3333, 1.0, 0.4367], ["Ga", 0.1667, 0.1667, 0.4367], ["Ga", 0.3333, 0.5, 0.4367], ["Ga", 0.5, 0.8333, 0.4367], ["Ga", 0.5, 0.3333, 0.4367], ["Ga", 0.6667, 0.6667, 0.4367], ["Ga", 0.8333, 1.0, 0.4367], ["Ga", 0.6667, 0.1667, 0.4367], ["Ga", 0.8333, 0.5, 0.4367], ["Ga", 0.0, 0.8333, 0.4367], ["Ga", 1.0, 0.3333, 0.4367], ["N", 0.0, 0.5, 0.4229], ["N", 0.1667, 0.8333, 0.4229], ["N", 0.0, 0.0, 0.4229], ["N", 0.1667, 0.3333, 0.4229], ["N", 0.3333, 0.6667, 0.4229], ["N", 0.3333, 0.1667, 0.4229], ["N", 0.5, 0.5, 0.4229], ["N", 0.6667, 0.8333, 0.4229], ["N", 0.5, 0.0, 0.4229], ["N", 0.6667, 0.3333, 0.4229], ["N", 0.8333, 0.6667, 0.4229], ["N", 0.8333, 0.1667, 0.4229], ["Ga", 0.0, 0.5, 0.3808], ["Ga", 0.1667, 0.8333, 0.3808], ["Ga", 0.0, 0.0, 0.3808], ["Ga", 0.1667, 0.3333, 0.3808], ["Ga", 0.3333, 0.6667, 0.3808], ["Ga", 0.3333, 0.1667, 0.3808], ["Ga", 0.5, 0.5, 0.3808], ["Ga", 0.6667, 0.8333, 0.3808], ["Ga", 0.5, 0.0, 0.3808], ["Ga", 0.6667, 0.3333, 0.3808], ["Ga", 0.8333, 0.6667, 0.3808], ["Ga", 0.8333, 0.1667, 0.3808], ["N", 0.1667, 0.6667, 0.367], ["N", 0.3333, 1.0, 0.367], ["N", 0.1667, 0.1667, 0.367], ["N", 0.3333, 0.5, 0.367], ["N", 0.5, 0.8333, 0.367], ["N", 0.5, 0.3333, 0.367], ["N", 0.6667, 0.6667, 0.367], ["N", 0.8333, 1.0, 0.367], ["N", 0.6667, 0.1667, 0.367], ["N", 0.8333, 0.5, 0.367], ["N", 0.0, 0.8333, 0.367], ["N", 1.0, 0.3333, 0.367], ["H", 0.3333, 1.0, 0.345], ["H", 0.1667, 0.1667, 0.345], ["H", 0.3333, 0.5, 0.345], ["H", 0.5, 0.8333, 0.345], ["H", 0.6667, 0.6667, 0.345], ["H", 0.6667, 0.1667, 0.345], ["H", 0.8333, 0.5, 0.345], ["H", 0.0, 0.8333, 0.345], ["H", 1.0, 0.3333, 0.345], ["Ga", 0.0001, 0.498, 0.9997], ["Ga", 0.1624, 0.83, 0.0012], ["Ga", 0.0008, 0.9981, 0.9999], ["Ga", 0.1639, 0.3294, 0.0014], ["Ga", 0.3342, 0.6638, 0.0008], ["Ga", 0.3326, 0.1659, 0.0002], ["Ga", 0.5007, 0.499, 0.0011], ["Ga", 0.6645, 0.8329, 0.0001], ["Ga", 0.4949, 0.9939, 0.001], ["Ga", 0.6615, 0.3279, 0.9989], ["Ga", 0.831, 0.6669, 0.9995], ["Ga", 0.8331, 0.1651, 0.0007], ["N", 0.1647, 0.6636, 0.0143], ["N", 0.3295, 0.998, 0.0137], ["N", 0.1659, 0.1638, 0.0144], ["N", 0.332, 0.4952, 0.014], ["N", 0.4986, 0.831, 0.0147], ["N", 0.5001, 0.3309, 0.0139], ["N", 0.6665, 0.6666, 0.0144], ["N", 0.8345, 0.9995, 0.0132], ["N", 0.6649, 0.1648, 0.0136], ["N", 0.8299, 0.4967, 0.0117], ["N", 0.9962, 0.8308, 0.0143], ["N", 0.998, 0.3324, 0.0144], ["Ga", 0.1665, 0.6661, 0.0561], ["Ga", 0.3328, 0.9999, 0.0559], ["Ga", 0.1666, 0.166, 0.0561], ["Ga", 0.3333, 0.4995, 0.0561], ["Ga", 0.5001, 0.833, 0.0563], ["Ga", 0.5003, 0.333, 0.056], ["Ga", 0.6671, 0.667, 0.056], ["Ga", 0.8337, 0.9998, 0.0557], ["Ga", 0.6666, 0.1669, 0.0558], ["Ga", 0.8328, 0.4996, 0.0551], ["Ga", 0.9993, 0.833, 0.0561], ["Ga", 0.9997, 0.3335, 0.0562], ["N", 0.0, 0.5, 0.0698], ["N", 0.1667, 0.8333, 0.0698], ["N", 0.0, 0.0, 0.0698], ["N", 0.1667, 0.3333, 0.0698], ["N", 0.3333, 0.6667, 0.0698], ["N", 0.3333, 0.1667, 0.0698], ["N", 0.5, 0.5, 0.0698], ["N", 0.6667, 0.8333, 0.0698], ["N", 0.5, 0.0, 0.0698], ["N", 0.6667, 0.3333, 0.0698], ["N", 0.8333, 0.6667, 0.0698], ["N", 0.8333, 0.1667, 0.0698], ["Ga", 0.0, 0.5, 0.1119], ["Ga", 0.1667, 0.8333, 0.1119], ["Ga", 0.0, 0.0, 0.1119], ["Ga", 0.1667, 0.3333, 0.1119], ["Ga", 0.3333, 0.6667, 0.1119], ["Ga", 0.3333, 0.1667, 0.1119], ["Ga", 0.5, 0.5, 0.1119], ["Ga", 0.6667, 0.8333, 0.1119], ["Ga", 0.5, 0.0, 0.1119], ["Ga", 0.6667, 0.3333, 0.1119], ["Ga", 0.8333, 0.6667, 0.1119], ["Ga", 0.8333, 0.1667, 0.1119], ["N", 0.1667, 0.6667, 0.1257], ["N", 0.3333, 1.0, 0.1257], ["N", 0.1667, 0.1667, 0.1257], ["N", 0.3333, 0.5, 0.1257], ["N", 0.5, 0.8333, 0.1257], ["N", 0.5, 0.3333, 0.1257], ["N", 0.6667, 0.6667, 0.1257], ["N", 0.8333, 1.0, 0.1257], ["N", 0.6667, 0.1667, 0.1257], ["N", 0.8333, 0.5, 0.1257], ["N", 0.0, 0.8333, 0.1257], ["N", 1.0, 0.3333, 0.1257], ["Ga", 0.1667, 0.6667, 0.1679], ["Ga", 0.3333, 1.0, 0.1679], ["Ga", 0.1667, 0.1667, 0.1679], ["Ga", 0.3333, 0.5, 0.1679], ["Ga", 0.5, 0.8333, 0.1679], ["Ga", 0.5, 0.3333, 0.1679], ["Ga", 0.6667, 0.6667, 0.1679], ["Ga", 0.8333, 1.0, 0.1679], ["Ga", 0.6667, 0.1667, 0.1679], ["Ga", 0.8333, 0.5, 0.1679], ["Ga", 0.0, 0.8333, 0.1679], ["Ga", 1.0, 0.3333, 0.1679], ["N", 0.0, 0.5, 0.1817], ["N", 0.1667, 0.8333, 0.1817], ["N", 0.0, 0.0, 0.1817], ["N", 0.1667, 0.3333, 0.1817], ["N", 0.3333, 0.6667, 0.1817], ["N", 0.3333, 0.1667, 0.1817], ["N", 0.5, 0.5, 0.1817], ["N", 0.6667, 0.8333, 0.1817], ["N", 0.5, 0.0, 0.1817], ["N", 0.6667, 0.3333, 0.1817], ["N", 0.8333, 0.6667, 0.1817], ["N", 0.8333, 0.1667, 0.1817], ["Ga", 0.0, 0.5, 0.2239], ["Ga", 0.1667, 0.8333, 0.2239], ["Ga", 0.0, 0.0, 0.2239], ["Ga", 0.1667, 0.3333, 0.2239], ["Ga", 0.3333, 0.6667, 0.2239], ["Ga", 0.3333, 0.1667, 0.2239], ["Ga", 0.5, 0.5, 0.2239], ["Ga", 0.6667, 0.8333, 0.2239], ["Ga", 0.5, 0.0, 0.2239], ["Ga", 0.6667, 0.3333, 0.2239], ["Ga", 0.8333, 0.6667, 0.2239], ["Ga", 0.8333, 0.1667, 0.2239], ["N", 0.1667, 0.6667, 0.2377], ["N", 0.3333, 1.0, 0.2377], ["N", 0.1667, 0.1667, 0.2377], ["N", 0.3333, 0.5, 0.2377], ["N", 0.5, 0.8333, 0.2377], ["N", 0.5, 0.3333, 0.2377], ["N", 0.6667, 0.6667, 0.2377], ["N", 0.8333, 1.0, 0.2377], ["N", 0.6667, 0.1667, 0.2377], ["N", 0.8333, 0.5, 0.2377], ["N", 0.0, 0.8333, 0.2377], ["N", 1.0, 0.3333, 0.2377], ["H", 0.3333, 1.0, 0.2596], ["H", 0.1667, 0.1667, 0.2596], ["H", 0.3333, 0.5, 0.2596], ["H", 0.5, 0.8333, 0.2596], ["H", 0.6667, 0.6667, 0.2596], ["H", 0.6667, 0.1667, 0.2596], ["H", 0.8333, 0.5, 0.2596], ["H", 0.0, 0.8333, 0.2596], ["H", 1.0, 0.3333, 0.2596], ["O", 0.1732, 0.8719, 0.6434], ["Hf", 0.7399, 0.7009, 0.6687], ["O", 0.9484, 0.4323, 0.7513], ["O", 0.3069, 0.6514, 0.8623], ["O", 0.185, 0.0076, 0.728], ["O", 0.6237, 0.5639, 0.8353], ["O", 0.5985, 0.752, 0.7547], ["O", 0.6554, 0.3191, 0.6458], ["O", 0.6266, 0.2247, 0.7039], ["O", 0.3628, 0.8987, 0.7024], ["O", 0.5306, 0.5157, 0.7749], ["O", 0.879, 0.438, 0.8621], ["O", 0.8219, 0.1029, 0.7889], ["Hf", 0.9998, 0.8304, 0.9324], ["O", 0.8216, 0.7919, 0.9109], ["Hf", 0.7198, 0.7267, 0.8703], ["O", 0.3542, 0.1431, 0.8137], ["O", 0.9128, 0.8214, 0.6939], ["Hf", 0.0881, 0.5512, 0.7178], ["O", 0.9726, 0.3688, 0.6949], ["O", 0.337, 0.1944, 0.9605], ["Hf", 0.9997, 0.323, 0.9343], ["O", 0.5747, 0.0763, 0.898], ["O", 0.6605, 0.8233, 0.9612], ["Hf", 0.9932, 0.2128, 0.669], ["Hf", 0.5868, 0.6854, 0.7985], ["Hf", 0.5994, 0.5778, 0.7345], ["O", 0.9622, 0.636, 0.8105], ["O", 0.8446, 0.6429, 0.6422], ["O", 0.323, 0.366, 0.9198], ["O", 0.3755, 0.1746, 0.6965], ["Ca", 0.8303, 0.4957, 0.9285], ["Ca", 0.0609, 0.1736, 0.8637], ["O", 0.0637, 0.7005, 0.7423], ["Ca", 0.8076, 0.2315, 0.729], ["O", 0.0053, 0.4893, 0.959], ["O", 0.7842, 0.8444, 0.8018], ["Hf", 0.9948, 0.8393, 0.7329], ["O", 0.2777, 0.5943, 0.7211], ["Ca", 0.6522, 0.1056, 0.666], ["O", 0.4237, 0.2151, 0.7518], ["Hf", 0.3264, 0.5183, 0.8903], ["O", 0.1715, 0.1971, 0.765], ["Ca", 0.0873, 0.6392, 0.8687], ["O", 0.1617, 0.9969, 0.9098], ["O", 0.887, 0.9503, 0.7423], ["Hf", 0.7794, 0.5008, 0.8341], ["Hf", 0.1703, 0.1653, 0.9353], ["O", 0.4992, 0.0013, 0.9619], ["Hf", 0.9748, 0.0626, 0.7792], ["O", 0.0334, 0.1911, 0.911], ["Hf", 0.3511, 0.9975, 0.8928], ["O", 0.5257, 0.5099, 0.649], ["O", 0.8308, 0.6779, 0.959], ["Hf", 0.7762, 0.9995, 0.8289], ["O", 0.8553, 0.9212, 0.86], ["O", 0.6011, 0.0271, 0.8353], ["O", 0.8695, 0.6807, 0.8594], ["O", 0.625, 0.2948, 0.8455], ["Ca", 0.3395, 0.5187, 0.676], ["O", 0.3217, 0.6546, 0.9622], ["O", 0.8027, 0.6481, 0.7491], ["O", 0.3566, 0.2158, 0.6441], ["Hf", 0.4527, 0.078, 0.7244], ["Hf", 0.1905, 0.6786, 0.9388], ["O", 0.0569, 0.9183, 0.7791], ["Ca", 0.5749, 0.1723, 0.8017], ["O", 0.2768, 0.3737, 0.8619], ["O", 0.0254, 0.6819, 0.9128], ["O", 0.1575, 0.3636, 0.646], ["O", 0.3842, 0.9766, 0.7671], ["Hf", 0.2768, 0.2401, 0.7262], ["O", 0.5295, 0.5049, 0.9619], ["Hf", 0.4881, 0.3442, 0.9311], ["O", 0.3295, 0.6729, 0.6457], ["Hf", 0.6494, 0.1367, 0.9391], ["O", 0.1343, 0.8027, 0.9619], ["O", 0.0053, 0.0631, 0.6449], ["O", 0.863, 0.1742, 0.8545], ["O", 0.4609, 0.9644, 0.6435], ["Hf", 0.6513, 0.6775, 0.9369], ["Ca", 0.8685, 0.4784, 0.6665], ["Hf", 0.5209, 0.3388, 0.6722], ["O", 0.8509, 0.2222, 0.6418], ["O", 0.0163, 0.0771, 0.8206], ["Ca", 0.9812, 0.8526, 0.8255], ["O", 0.6977, 0.8212, 0.6441], ["Ca", 0.3997, 0.7844, 0.7518], ["O", 0.6022, 0.9996, 0.7348], ["Hf", 0.8969, 0.5582, 0.7711], ["O", 0.8207, 0.2916, 0.9119], ["O", 0.3152, 0.83, 0.9131], ["Hf", 0.7118, 0.9097, 0.7219], ["Hf", 0.7352, 0.2302, 0.8698], ["O", 0.5361, 0.6569, 0.8991], ["O", 0.8114, 0.0731, 0.6947], ["O", 0.1327, 0.2114, 0.6979], ["Hf", 0.2679, 0.0644, 0.7772], ["O", 0.0943, 0.6493, 0.6816], ["O", 0.6475, 0.501, 0.9114], ["Hf", 0.2841, 0.8069, 0.665], ["O", 0.0295, 0.9959, 0.9599], ["O", 0.617, 0.7226, 0.7018], ["Ca", 0.4345, 0.3247, 0.8438], ["O", 0.7364, 0.4073, 0.7934], ["O", 0.8267, 0.1751, 0.9602], ["Ca", 0.1642, 0.0385, 0.6708], ["O", 0.1227, 0.2897, 0.9626], ["O", 0.6406, 0.3045, 0.9561], ["O", 0.306, 0.9005, 0.8551], ["O", 0.6856, 0.5168, 0.6938], ["O", 0.4265, 0.429, 0.712], ["O", 0.4292, 0.7386, 0.8005], ["Hf", 0.4326, 0.8205, 0.8389], ["O", 0.4289, 0.2065, 0.8986], ["O", 0.1505, 0.5024, 0.911], ["O", 0.6006, 0.7914, 0.8435]]}, "structure_after_r2scan": {"lattice_angstrom": [[9.567, 5.524, 0.0], [-9.567, 5.524, 0.0], [0.0, 0.0, 46.405]], "sites_fractional": [["Ga", 0.0049, 0.5021, 0.5962], ["Ga", 0.1662, 0.8445, 0.6042], ["Ga", 0.9992, 0.0108, 0.6065], ["Ga", 0.1702, 0.3376, 0.6067], ["Ga", 0.3387, 0.6684, 0.6059], ["Ga", 0.3379, 0.1758, 0.6055], ["Ga", 0.5063, 0.5028, 0.6076], ["Ga", 0.6716, 0.8336, 0.6056], ["Ga", 0.493, 0.9945, 0.6045], ["Ga", 0.664, 0.3296, 0.6054], ["Ga", 0.8365, 0.6676, 0.6035], ["Ga", 0.8343, 0.1717, 0.6035], ["N", 0.171, 0.6743, 0.5915], ["N", 0.334, 0.0068, 0.5902], ["N", 0.1691, 0.1722, 0.5913], ["N", 0.3385, 0.5022, 0.5924], ["N", 0.5032, 0.8323, 0.591], ["N", 0.5057, 0.3398, 0.5909], ["N", 0.6686, 0.6656, 0.5907], ["N", 0.833, 0.0044, 0.5908], ["N", 0.6626, 0.1641, 0.5911], ["N", 0.8336, 0.4964, 0.5905], ["N", 0.9987, 0.8409, 0.5913], ["N", 0.0048, 0.3356, 0.5894], ["Ga", 0.1701, 0.6702, 0.5482], ["Ga", 0.3342, 0.0022, 0.5488], ["Ga", 0.1671, 0.1672, 0.5495], ["Ga", 0.3346, 0.4998, 0.5499], ["Ga", 0.5013, 0.8334, 0.5492], ["Ga", 0.5004, 0.3346, 0.5492], ["Ga", 0.6655, 0.6659, 0.5491], ["Ga", 0.8333, 0.9997, 0.5491], ["Ga", 0.6655, 0.166, 0.5491], ["Ga", 0.8309, 0.499, 0.5479], ["Ga", 0.9998, 0.8354, 0.5491], ["Ga", 0.0011, 0.3313, 0.5476], ["N", 0.0, 0.5, 0.5349], ["N", 0.1667, 0.8333, 0.5349], ["N", 0.0, 0.0, 0.5349], ["N", 0.1667, 0.3333, 0.5349], ["N", 0.3333, 0.6667, 0.5349], ["N", 0.3333, 0.1667, 0.5349], ["N", 0.5, 0.5, 0.5349], ["N", 0.6667, 0.8333, 0.5349], ["N", 0.5, 0.0, 0.5349], ["N", 0.6667, 0.3333, 0.5349], ["N", 0.8333, 0.6667, 0.5349], ["N", 0.8333, 0.1667, 0.5349], ["Ga", 0.0, 0.5, 0.4927], ["Ga", 0.1667, 0.8333, 0.4927], ["Ga", 0.0, 0.0, 0.4927], ["Ga", 0.1667, 0.3333, 0.4927], ["Ga", 0.3333, 0.6667, 0.4927], ["Ga", 0.3333, 0.1667, 0.4927], ["Ga", 0.5, 0.5, 0.4927], ["Ga", 0.6667, 0.8333, 0.4927], ["Ga", 0.5, 0.0, 0.4927], ["Ga", 0.6667, 0.3333, 0.4927], ["Ga", 0.8333, 0.6667, 0.4927], ["Ga", 0.8333, 0.1667, 0.4927], ["N", 0.1667, 0.6667, 0.4789], ["N", 0.3333, 1.0, 0.4789], ["N", 0.1667, 0.1667, 0.4789], ["N", 0.3333, 0.5, 0.4789], ["N", 0.5, 0.8333, 0.4789], ["N", 0.5, 0.3333, 0.4789], ["N", 0.6667, 0.6667, 0.4789], ["N", 0.8333, 1.0, 0.4789], ["N", 0.6667, 0.1667, 0.4789], ["N", 0.8333, 0.5, 0.4789], ["N", 0.0, 0.8333, 0.4789], ["N", 1.0, 0.3333, 0.4789], ["Ga", 0.1667, 0.6667, 0.4367], ["Ga", 0.3333, 1.0, 0.4367], ["Ga", 0.1667, 0.1667, 0.4367], ["Ga", 0.3333, 0.5, 0.4367], ["Ga", 0.5, 0.8333, 0.4367], ["Ga", 0.5, 0.3333, 0.4367], ["Ga", 0.6667, 0.6667, 0.4367], ["Ga", 0.8333, 1.0, 0.4367], ["Ga", 0.6667, 0.1667, 0.4367], ["Ga", 0.8333, 0.5, 0.4367], ["Ga", 0.0, 0.8333, 0.4367], ["Ga", 1.0, 0.3333, 0.4367], ["N", 0.0, 0.5, 0.4229], ["N", 0.1667, 0.8333, 0.4229], ["N", 0.0, 0.0, 0.4229], ["N", 0.1667, 0.3333, 0.4229], ["N", 0.3333, 0.6667, 0.4229], ["N", 0.3333, 0.1667, 0.4229], ["N", 0.5, 0.5, 0.4229], ["N", 0.6667, 0.8333, 0.4229], ["N", 0.5, 0.0, 0.4229], ["N", 0.6667, 0.3333, 0.4229], ["N", 0.8333, 0.6667, 0.4229], ["N", 0.8333, 0.1667, 0.4229], ["Ga", 0.0, 0.5, 0.3808], ["Ga", 0.1667, 0.8333, 0.3808], ["Ga", 0.0, 0.0, 0.3808], ["Ga", 0.1667, 0.3333, 0.3808], ["Ga", 0.3333, 0.6667, 0.3808], ["Ga", 0.3333, 0.1667, 0.3808], ["Ga", 0.5, 0.5, 0.3808], ["Ga", 0.6667, 0.8333, 0.3808], ["Ga", 0.5, 0.0, 0.3808], ["Ga", 0.6667, 0.3333, 0.3808], ["Ga", 0.8333, 0.6667, 0.3808], ["Ga", 0.8333, 0.1667, 0.3808], ["N", 0.1667, 0.6667, 0.367], ["N", 0.3333, 1.0, 0.367], ["N", 0.1667, 0.1667, 0.367], ["N", 0.3333, 0.5, 0.367], ["N", 0.5, 0.8333, 0.367], ["N", 0.5, 0.3333, 0.367], ["N", 0.6667, 0.6667, 0.367], ["N", 0.8333, 1.0, 0.367], ["N", 0.6667, 0.1667, 0.367], ["N", 0.8333, 0.5, 0.367], ["N", 0.0, 0.8333, 0.367], ["N", 1.0, 0.3333, 0.367], ["H", 0.3333, 1.0, 0.345], ["H", 0.1667, 0.1667, 0.345], ["H", 0.3333, 0.5, 0.345], ["H", 0.5, 0.8333, 0.345], ["H", 0.6667, 0.6667, 0.345], ["H", 0.6667, 0.1667, 0.345], ["H", 0.8333, 0.5, 0.345], ["H", 0.0, 0.8333, 0.345], ["H", 1.0, 0.3333, 0.345], ["Ga", 1.0, 0.4977, 0.9996], ["Ga", 0.1621, 0.8293, 0.0009], ["Ga", 0.0006, 0.9976, 0.9995], ["Ga", 0.1634, 0.3286, 0.0011], ["Ga", 0.3338, 0.6635, 0.0007], ["Ga", 0.3323, 0.1656, 0.9997], ["Ga", 0.5006, 0.4988, 0.0006], ["Ga", 0.6642, 0.8325, 0.9997], ["Ga", 0.4948, 0.9935, 0.0008], ["Ga", 0.6611, 0.3269, 0.9986], ["Ga", 0.8306, 0.6663, 0.9992], ["Ga", 0.8328, 0.1645, 0.0006], ["N", 0.1645, 0.6634, 0.0142], ["N", 0.3294, 0.9978, 0.0134], ["N", 0.1658, 0.1631, 0.0142], ["N", 0.332, 0.4947, 0.0137], ["N", 0.4986, 0.8307, 0.0146], ["N", 0.4999, 0.3306, 0.0136], ["N", 0.6662, 0.6661, 0.0142], ["N", 0.8344, 0.999, 0.0131], ["N", 0.6648, 0.1645, 0.0135], ["N", 0.8296, 0.4961, 0.0116], ["N", 0.9961, 0.8303, 0.0141], ["N", 0.9979, 0.3319, 0.0142], ["Ga", 0.1664, 0.6662, 0.056], ["Ga", 0.3327, 0.9999, 0.0557], ["Ga", 0.1666, 0.1659, 0.056], ["Ga", 0.3333, 0.4993, 0.0559], ["Ga", 0.5001, 0.833, 0.0561], ["Ga", 0.5003, 0.333, 0.0558], ["Ga", 0.667, 0.667, 0.0558], ["Ga", 0.8337, 0.9997, 0.0555], ["Ga", 0.6665, 0.1669, 0.0557], ["Ga", 0.8326, 0.4995, 0.055], ["Ga", 0.9992, 0.833, 0.0559], ["Ga", 0.9997, 0.3334, 0.0561], ["N", 0.0, 0.5, 0.0698], ["N", 0.1667, 0.8333, 0.0698], ["N", 0.0, 0.0, 0.0698], ["N", 0.1667, 0.3333, 0.0698], ["N", 0.3333, 0.6667, 0.0698], ["N", 0.3333, 0.1667, 0.0698], ["N", 0.5, 0.5, 0.0698], ["N", 0.6667, 0.8333, 0.0698], ["N", 0.5, 0.0, 0.0698], ["N", 0.6667, 0.3333, 0.0698], ["N", 0.8333, 0.6667, 0.0698], ["N", 0.8333, 0.1667, 0.0698], ["Ga", 0.0, 0.5, 0.1119], ["Ga", 0.1667, 0.8333, 0.1119], ["Ga", 0.0, 0.0, 0.1119], ["Ga", 0.1667, 0.3333, 0.1119], ["Ga", 0.3333, 0.6667, 0.1119], ["Ga", 0.3333, 0.1667, 0.1119], ["Ga", 0.5, 0.5, 0.1119], ["Ga", 0.6667, 0.8333, 0.1119], ["Ga", 0.5, 0.0, 0.1119], ["Ga", 0.6667, 0.3333, 0.1119], ["Ga", 0.8333, 0.6667, 0.1119], ["Ga", 0.8333, 0.1667, 0.1119], ["N", 0.1667, 0.6667, 0.1257], ["N", 0.3333, 1.0, 0.1257], ["N", 0.1667, 0.1667, 0.1257], ["N", 0.3333, 0.5, 0.1257], ["N", 0.5, 0.8333, 0.1257], ["N", 0.5, 0.3333, 0.1257], ["N", 0.6667, 0.6667, 0.1257], ["N", 0.8333, 1.0, 0.1257], ["N", 0.6667, 0.1667, 0.1257], ["N", 0.8333, 0.5, 0.1257], ["N", 0.0, 0.8333, 0.1257], ["N", 1.0, 0.3333, 0.1257], ["Ga", 0.1667, 0.6667, 0.1679], ["Ga", 0.3333, 1.0, 0.1679], ["Ga", 0.1667, 0.1667, 0.1679], ["Ga", 0.3333, 0.5, 0.1679], ["Ga", 0.5, 0.8333, 0.1679], ["Ga", 0.5, 0.3333, 0.1679], ["Ga", 0.6667, 0.6667, 0.1679], ["Ga", 0.8333, 1.0, 0.1679], ["Ga", 0.6667, 0.1667, 0.1679], ["Ga", 0.8333, 0.5, 0.1679], ["Ga", 0.0, 0.8333, 0.1679], ["Ga", 1.0, 0.3333, 0.1679], ["N", 0.0, 0.5, 0.1817], ["N", 0.1667, 0.8333, 0.1817], ["N", 0.0, 0.0, 0.1817], ["N", 0.1667, 0.3333, 0.1817], ["N", 0.3333, 0.6667, 0.1817], ["N", 0.3333, 0.1667, 0.1817], ["N", 0.5, 0.5, 0.1817], ["N", 0.6667, 0.8333, 0.1817], ["N", 0.5, 0.0, 0.1817], ["N", 0.6667, 0.3333, 0.1817], ["N", 0.8333, 0.6667, 0.1817], ["N", 0.8333, 0.1667, 0.1817], ["Ga", 0.0, 0.5, 0.2239], ["Ga", 0.1667, 0.8333, 0.2239], ["Ga", 0.0, 0.0, 0.2239], ["Ga", 0.1667, 0.3333, 0.2239], ["Ga", 0.3333, 0.6667, 0.2239], ["Ga", 0.3333, 0.1667, 0.2239], ["Ga", 0.5, 0.5, 0.2239], ["Ga", 0.6667, 0.8333, 0.2239], ["Ga", 0.5, 0.0, 0.2239], ["Ga", 0.6667, 0.3333, 0.2239], ["Ga", 0.8333, 0.6667, 0.2239], ["Ga", 0.8333, 0.1667, 0.2239], ["N", 0.1667, 0.6667, 0.2377], ["N", 0.3333, 1.0, 0.2377], ["N", 0.1667, 0.1667, 0.2377], ["N", 0.3333, 0.5, 0.2377], ["N", 0.5, 0.8333, 0.2377], ["N", 0.5, 0.3333, 0.2377], ["N", 0.6667, 0.6667, 0.2377], ["N", 0.8333, 1.0, 0.2377], ["N", 0.6667, 0.1667, 0.2377], ["N", 0.8333, 0.5, 0.2377], ["N", 0.0, 0.8333, 0.2377], ["N", 1.0, 0.3333, 0.2377], ["H", 0.3333, 1.0, 0.2596], ["H", 0.1667, 0.1667, 0.2596], ["H", 0.3333, 0.5, 0.2596], ["H", 0.5, 0.8333, 0.2596], ["H", 0.6667, 0.6667, 0.2596], ["H", 0.6667, 0.1667, 0.2596], ["H", 0.8333, 0.5, 0.2596], ["H", 0.0, 0.8333, 0.2596], ["H", 1.0, 0.3333, 0.2596], ["O", 0.1762, 0.8691, 0.6434], ["Hf", 0.747, 0.7034, 0.6688], ["O", 0.953, 0.4299, 0.7514], ["O", 0.3046, 0.6468, 0.8619], ["O", 0.1859, 0.0067, 0.7278], ["O", 0.6223, 0.5569, 0.8353], ["O", 0.5961, 0.7464, 0.7547], ["O", 0.6555, 0.3178, 0.6459], ["O", 0.6322, 0.2236, 0.7047], ["O", 0.3688, 0.8993, 0.702], ["O", 0.5326, 0.5104, 0.7741], ["O", 0.8819, 0.4351, 0.8612], ["O", 0.8211, 0.0962, 0.7876], ["Hf", 0.9998, 0.8292, 0.932], ["O", 0.8216, 0.7892, 0.9104], ["Hf", 0.7184, 0.7219, 0.8698], ["O", 0.3572, 0.1437, 0.8139], ["O", 0.9235, 0.8199, 0.6933], ["Hf", 0.0911, 0.5481, 0.7179], ["O", 0.9743, 0.3654, 0.695], ["O", 0.337, 0.1921, 0.96], ["Hf", 0.0003, 0.3224, 0.9342], ["O", 0.5744, 0.0768, 0.8978], ["O", 0.6616, 0.8237, 0.9608], ["Hf", 0.993, 0.2083, 0.6691], ["Hf", 0.5831, 0.6772, 0.7981], ["Hf", 0.6023, 0.5751, 0.7341], ["O", 0.9642, 0.6344, 0.8104], ["O", 0.845, 0.6394, 0.642], ["O", 0.3234, 0.3645, 0.9196], ["O", 0.3791, 0.1721, 0.6963], ["Ca", 0.83, 0.4949, 0.9286], ["Ca", 0.0578, 0.1708, 0.8631], ["O", 0.0689, 0.6986, 0.7424], ["Ca", 0.8111, 0.228, 0.73], ["O", 0.0052, 0.4886, 0.959], ["O", 0.781, 0.8349, 0.8015], ["Hf", 0.9979, 0.8363, 0.733], ["O", 0.2809, 0.5923, 0.7204], ["Ca", 0.6515, 0.1021, 0.6669], ["O", 0.4255, 0.2135, 0.7517], ["Hf", 0.3249, 0.5159, 0.8901], ["O", 0.1731, 0.1959, 0.7645], ["Ca", 0.0865, 0.639, 0.8682], ["O", 0.1618, 0.996, 0.9095], ["O", 0.8889, 0.9457, 0.7421], ["Hf", 0.78, 0.497, 0.8336], ["Hf", 0.1694, 0.1639, 0.9349], ["O", 0.5011, 0.0009, 0.9618], ["Hf", 0.9781, 0.0604, 0.7788], ["O", 0.0334, 0.1912, 0.9105], ["Hf", 0.3522, 0.9958, 0.8923], ["O", 0.5245, 0.5075, 0.6485], ["O", 0.8305, 0.6765, 0.9587], ["Hf", 0.7733, 0.9933, 0.8278], ["O", 0.8525, 0.9161, 0.8593], ["O", 0.5979, 0.0186, 0.8334], ["O", 0.8691, 0.6765, 0.8591], ["O", 0.6274, 0.2906, 0.8452], ["Ca", 0.336, 0.5116, 0.6756], ["O", 0.3217, 0.655, 0.9621], ["O", 0.806, 0.6429, 0.7482], ["O", 0.3558, 0.2145, 0.6439], ["Hf", 0.4571, 0.0773, 0.7247], ["Hf", 0.1909, 0.6781, 0.9385], ["O", 0.059, 0.9174, 0.779], ["Ca", 0.5753, 0.1694, 0.8013], ["O", 0.2751, 0.3709, 0.8621], ["O", 0.0247, 0.6802, 0.9125], ["O", 0.1539, 0.3609, 0.6454], ["O", 0.3845, 0.9752, 0.7672], ["Hf", 0.28, 0.2376, 0.7259], ["O", 0.5298, 0.5042, 0.9614], ["Hf", 0.4878, 0.3425, 0.9307], ["O", 0.3297, 0.6695, 0.6455], ["Hf", 0.6507, 0.1347, 0.9389], ["O", 0.1342, 0.8014, 0.9617], ["O", 0.0069, 0.0593, 0.6449], ["O", 0.8592, 0.1681, 0.8535], ["O", 0.4627, 0.9617, 0.6432], ["Hf", 0.6513, 0.6774, 0.9366], ["Ca", 0.8653, 0.4767, 0.6685], ["Hf", 0.5194, 0.3382, 0.6718], ["O", 0.8482, 0.2137, 0.642], ["O", 0.0134, 0.0724, 0.8202], ["Ca", 0.98, 0.8488, 0.8253], ["O", 0.7023, 0.8193, 0.6436], ["Ca", 0.3989, 0.7827, 0.7521], ["O", 0.6031, 0.9978, 0.7356], ["Hf", 0.901, 0.5556, 0.771], ["O", 0.8221, 0.2916, 0.9117], ["O", 0.3162, 0.8289, 0.9128], ["Hf", 0.7123, 0.9075, 0.7231], ["Hf", 0.7388, 0.2303, 0.8698], ["O", 0.5352, 0.6541, 0.8988], ["O", 0.8126, 0.0687, 0.6953], ["O", 0.1391, 0.2136, 0.697], ["Hf", 0.2707, 0.0649, 0.7775], ["O", 0.0965, 0.6465, 0.6817], ["O", 0.6471, 0.4988, 0.9109], ["Hf", 0.2864, 0.804, 0.6651], ["O", 0.0287, 0.9947, 0.9596], ["O", 0.6253, 0.7244, 0.7018], ["Ca", 0.4348, 0.3164, 0.8469], ["O", 0.7394, 0.4042, 0.7929], ["O", 0.8273, 0.1743, 0.9602], ["Ca", 0.1649, 0.034, 0.6712], ["O", 0.1232, 0.289, 0.9624], ["O", 0.6411, 0.3027, 0.9559], ["O", 0.3058, 0.8974, 0.855], ["O", 0.6893, 0.5162, 0.693], ["O", 0.4306, 0.4266, 0.711], ["O", 0.4235, 0.7289, 0.7999], ["Hf", 0.4307, 0.8137, 0.838], ["O", 0.4272, 0.207, 0.8974], ["O", 0.1504, 0.501, 0.9111], ["O", 0.5971, 0.7842, 0.8428]]}, "definitions": "The barrier for holes is the channel's valence edge less the insulator's, and that for electrons is the insulator's conduction edge less the channel's. By our own rule, the glass's valence edge passes over one filled level for every 20 anions, which in oxides usually puts it 0.2 to 0.7 eV under the highest, and with nitrogen can put it further. Its conduction edge passes over up to as many empty levels that are spread over fewer than ten atoms.", "run_times": ["r²SCAN and HSE06 on the channel's crystal (4 atoms): 11 s on 16 vCPUs (Intel Xeon).", "melt, quench and vibrations of the glass with PET-MAD, 6 runs (100 atoms): 1,491 to 6,026 s each on 4 vCPUs (AMD EPYC).", "r²SCAN relaxation of the glass in the DFT code, 6 runs (100 atoms): 121 to 696 s each on 16 vCPUs (AMD EPYC).", "levels of the glass in the DFT code, once with HSE06 and twice with dielectric-dependent PBE0, 6 runs (100 atoms): 595 to 1,280 s each on 16 vCPUs (AMD EPYC, Intel Xeon).", "melt and quench of the insulator on the channel with PET-MAD, 10 runs (285 atoms): 694 to 2,800 s each on 16 vCPUs (AMD EPYC, Intel Xeon).", "r²SCAN relaxation of the stack in the DFT code, 10 runs (375 atoms): 449 to 1,456 s each on 16 vCPUs (AMD EPYC, Intel Xeon)."]}